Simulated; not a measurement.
{"formula": "Ca3F7", "space_group": "C2/m", "property": "magnetocrystalline anisotropy and orbital moments", "method": {"name": "r²SCAN with spin–orbit coupling, by second variation with a local stand-in for r²SCAN's exchange–correlation kernel in the spins' response", "program": "dft", "known_error": "Our tests hardly cover such a crystal, and so don't give its error."}, "notes": ["These values belong to the calculated collinear order, which may well not be the real one, and another order would have others.", "Orbital moments are means over a site's atoms, within atomic spheres, in second variation, and positive where parallel to the atom's spin.", "The finest k-mesh has 576 points, with 80 empty bands and a smearing of 0.05 eV.", "The anisotropy is for 0 K, and includes the dipolar energy. We haven't tested the orbital moments against measurements.", "An element's sites are numbered as they come in the structure.", "The remaining notes are on the crystal's structure and ground state.", "Where the moments lie on non-metals, the gap in r²SCAN can be far narrower than a hybrid functional's.", "r²SCAN can choose the wrong magnetic order, or give one to a crystal that really has none."], "caution": "Some of these results are doubtful; see the notes after them.", "structure": {"cell": {"a": 6.686, "b": 3.834, "c": 9.963, "beta": 94.35}, "sites": [["Ca", "2a", 0, 0, 0], ["Ca", "4i", 0.3668, 0, 0.3184], ["F", "2c", 0, 0, 0.5], ["F", "4i", 0.0279, 0, 0.234], ["F", "4i", 0.2883, 0, 0.6073], ["F", "4i", 0.3423, 0, 0.081]], "relaxed_in": "r²SCAN", "starting_structure": "a calculated one from the Alexandria database"}, "values": {"anisotropy_constant_MJ_per_m3": 0.022, "anisotropy_energy_meV_per_magnetic_atom": 0.018, "easy_axis": "[1 0 0.22]", "hard_axis": "[−0.39 0 1]", "direction_is_clear_of_the_known_error": false, "spin_magnetisation_T": 0.09, "orbital_moments_μB": {"spins along [1 0 0.22]": {"F1": 0.0}, "spins along b": {"F1": 0.007}}}, "ground_state": {"method": "r²SCAN", "program": "dft", "energy_above_hull_meV_per_atom": 70, "magnetic_order": "ferromagnetic", "kind_of_order_is_decided_in_this_method": false}, "notes_on_the_results": {"notes": ["These values may be far off, even in sign, since it is an insulator in which F's moment isn't that of a d shell.", "Spin–orbit coupling is added to the collinear state by second variation. In r²SCAN the spin moments within atomic spheres are F1 0.61, F3 0.19 μB. Without spin–orbit coupling, and on a rough k-mesh, the gap is about 1.7 eV.", "The easiest direction comes out as [1 0 0.22]. Spins along b cost 0.0175 meV per magnetic atom more, and along [−0.39 0 1], the hardest, 0.0181. The barrier between the first two is K = 0.0221 MJ/m³. K is less than semilocal functionals usually miss by in an insulator, so which direction is easier isn't settled.", "In meV per magnetic atom, the energy along b less that along [1 0 0.22] is made of +0.0154 from spin–orbit coupling in second variation and +0.0021 from the dipolar fields of every atom's moment, an anion's too (without a sample's shape). Half the change in each element's spin–orbit energy is Ca +0.0000, F +0.0155. That splits what two elements cause together equally between them, and would add up to the first part if second order were exact.", "The anisotropy field 2|K|/M would be 0.61 T and the hardness 1.82, but no field, magnetic hardness or energy product is given as a value, since K's sign isn't settled.", "The remaining notes are on the crystal's structure and ground state.", "The magnetic order is undecided, since the lowest states are too close to rank with confidence."]}, "run_times": {"this_property": ["r²SCAN single point with force-theorem magnetic anisotropy (10 atoms, 72 k-points, spin-polarised): 50 s on 4 vCPUs (Intel Xeon).", "r²SCAN single point with force-theorem magnetic anisotropy (10 atoms, 72 k-points, 576-point k-mesh for the non-self-consistent bands, spin-polarised): 35 s on 16 vCPUs (AMD EPYC).", "pymatgen, Ewald sums of magnetic dipoles: 1 s on 4 vCPUs (AMD EPYC).", "Together these used 13 vCPU-minutes."]}}